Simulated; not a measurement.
{"formula": "BPSe4", "space_group": "I-4", "property": "large polarons", "method": {"name": "r²SCAN, by Fröhlich's model and Feynman's solution of it, from the band masses, the Born charges and the vibrations at Γ", "program": "dft", "known_error": "In our tests on six simple semiconductors and halides, the electrons' coupling lay within 20% of the value that follows from measurements in five (listed by Devreese, arXiv:cond-mat/0004497) and was half of it in CuCl (whose measured phonon we took from memory), and holes, edges of d or f bands and compounds of Pb, Bi or Po weren't tested."}, "notes": ["Spin–orbit coupling is left out. Where an edge is made of the levels of Se, other than s levels, it can change that carrier's mass severalfold, and the other values change with the mass.", "Masses are in electron masses, at the polar phonons' energy from each band edge, and α is the Fröhlich coupling. The model leaves out short-range forces, which can trap a carrier whatever its α.", "Here k is in the reciprocal vectors of the cell that is given.", "The remaining notes are on the crystal's structure and ground state.", "The gap in r²SCAN is typically 20 to 30% too narrow, by our tests."], "structure": {"cell": {"a": 5.707, "c": 8.546}, "sites": [["B", "2a", 0, 0, 0], ["P", "2c", 0, 0.5, 0.25], ["Se", "8g", 0.2113, 0.234, 0.1181]], "relaxed_in": "r²SCAN", "starting_structure": "a calculated one from the Open Quantum Materials Database"}, "values": {"electron_frohlich_coupling": 0.479, "electron_polaron_binding_meV": 20, "electron_polaron_mass_m_e": 1.2, "hole_frohlich_coupling": 0.319, "hole_polaron_binding_meV": 14, "hole_polaron_mass_m_e": 0.49, "mean_longitudinal_polar_phonon_meV": 42}, "ground_state": {"method": "r²SCAN", "program": "dft", "energy_above_hull_meV_per_atom": 22, "magnetic_order": "none"}, "notes_on_the_results": {"notes": ["ε∞ is 7.02 and ε₀ is 8.49, and 1/ε∞ − 1/ε₀, as a mean over directions, is 0.0246. The longitudinal polar modes that screen most lie between 19 and 75 meV. One mean stands for them only roughly.", "Electrons, at the zone-boundary point k = (0, 0, 1): the conductivity mass is 1.1, and α uses ⟨√m⟩² = 1.1. Summed over the polar modes, α is 0.48, and with a mean phonon of 42 meV the length √(ħ/2mω) is 9.1 Å. The polaron is bound by 20.3 meV, and its mass is 1.2.", "Holes, at Γ: the conductivity mass is 0.46, and α uses ⟨√m⟩² = 0.49. Summed over the polar modes, α is 0.32, and with a mean phonon of 42 meV the length √(ħ/2mω) is 13.6 Å. The polaron is bound by 13.6 meV, and its mass is 0.49. With the band's anisotropy, the coupling is taken to add to the polaron's mass as α = 0.35 would in a round band."]}, "run_times": {"this_property": ["r²SCAN DFPT Γ-point phonons, permittivity and Born charges with their ground state (6 atoms, 5×5×5 k-mesh, further k-points of its own for the field's response): 13 s on 16 vCPUs (AMD EPYC).", "r²SCAN single point with band energies, 2 runs (6 atoms, 4×4×4 k-mesh, bands at 49 k-points): 10 s each on 4 vCPUs (Intel Xeon).", "Together these used 4.8 vCPU-minutes."]}}